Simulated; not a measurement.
{"formula": "Ba3CaNb2O9", "space_group": "P-3m1", "property": "spin–orbit splittings at the band edges", "method": {"name": "r²SCAN with spin–orbit coupling", "program": "dft", "known_error": "In our tests on 11 semiconductors with no atom heavier than tellurium, r²SCAN's split-off energies were typically 5% under the measured ones (in Carrier and Wei, arXiv:cond-mat/0403409), while its gaps are usually too narrow, and its spin splittings have had only one test against measurement (Sakano et al., arXiv:1205.3005)."}, "notes": ["The bands, and so the gap, were made self-consistent with spin–orbit coupling, with no atom moved.", "The crystal has an inversion, which with time reversal keeps every level twofold, so no band's spins are split.", "The remaining notes are on the crystal's structure and ground state.", "In a wide-gap oxide of Ti, V, Nb, Ta, Mo or W, the gap in r²SCAN is typically 0 to 15% below the measured edge of absorption, by our tests."], "caution": "Some of these results are doubtful; see the notes after them.", "structure": {"cell": {"a": 5.913, "c": 7.303}, "sites": [["Ba", "1a", 0, 0, 0], ["Ba", "2d", "1/3", "2/3", 0.3271], ["Ca", "1b", 0, 0, 0.5], ["Nb", "2d", "1/3", "2/3", 0.8295], ["O", "3e", 0.5, 0, 0], ["O", "6i", 0.177, 0.823, 0.6867]], "relaxed_in": "r²SCAN", "starting_structure": "a calculated one from the Materials Project"}, "values": {"r²SCAN_gap_without_the_coupling_eV": 3.32, "r²SCAN_gap_with_the_coupling_eV": 3.31, "valence_top_at": "A", "conduction_bottom_at": "Γ", "valence_spin_splitting_meV": 0, "valence_spin_splitting_coefficient_α_eV_Å": 0, "conduction_spin_splitting_meV": 0, "conduction_spin_splitting_coefficient_α_eV_Å": 0}, "ground_state": {"method": "r²SCAN", "program": "dft", "energy_above_hull_meV_per_atom": 0, "magnetic_order": "none"}, "notes_on_the_results": {"notes": ["Without the coupling, the valence edge at A has three levels within 9.0 meV. With it, the second pair of levels there lies 6.8 meV lower than the first, and the third 22 meV lower. The closest fit to one threefold level has a split-off energy of 18 meV. That doesn't count as a value, since unrelated levels can fit so small an energy by chance.", "Without the coupling, the conduction edge at Γ has three levels within 119 meV. With it, the second pair of levels there lies 111 meV higher than the first, and the third 161 meV higher. The closest fit to one threefold level has a split-off energy of 69 meV. That doesn't count as a value, since unrelated levels can fit an energy so far under their spread by chance."]}, "run_times": {"this_property": ["r²SCAN+SOC single point with band energies (15 atoms, 4×4×4 k-mesh, with a search for the band edges over many further k-points): 11 s on 16 vCPUs (AMD EPYC)."]}}